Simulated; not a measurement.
{"formula": "K4AcNp3O12", "space_group": "C2/m", "property": "altermagnetism and spin splitting", "method": {"name": "r²SCAN+U (U = 1 eV on Np)", "program": "dft", "known_error": "Its classing of a given order agreed with a second analysis for all 137 antiferromagnets in our tests, so it is as sure as the calculated order and structure."}, "notes": ["The values leave out spin–orbit coupling.", "The remaining notes are on the crystal's structure and ground state.", "The moments on neptunium are the spins alone, without the orbital moment, which opposes the spin and is usually as large or larger. The real moments on neptunium, and their order, may be quite different, or they may vanish.", "With spin–orbit coupling a gap in r²SCAN+U is usually too narrow, so it needn't be nearer the real one than the gap without.", "r²SCAN+U can choose the wrong magnetic order, or give one to a crystal that really has none.", "With a U, an order of the f orbitals can distort a crystal far more than it really does."], "caution": "The crystal's structure or ground state is in some doubt; see the notes after the results.", "structure": {"cell": {"a": 8.676, "b": 12.355, "c": 7.545, "beta": 125.06}, "sites": [["K", "2a", 0, 0, 0], ["K", "2b", 0, 0.5, 0], ["K", "4f", 0.25, 0.25, 0.5], ["Ac", "2c", 0, 0, 0.5], ["Np", "2d", 0, 0.5, 0.5], ["Np", "4e", 0.25, 0.25, 0], ["O", "4g", 0, 0.2295, 0], ["O", "4i", 0.2562, 0, 0.4557], ["O", "8j", 0.1102, 0.3692, 0.7605], ["O", "8j", 0.1591, 0.1382, 0.7743]], "relaxed_in": "r²SCAN+U (U = 1 eV on Np)", "starting_structure": "a calculated one from the Alexandria database"}, "values": {"is_altermagnet": false, "largest_spin_moment_within_a_sphere_μB": 1.66}, "ground_state": {"method": "r²SCAN+U", "program": "dft", "energy_above_hull_meV_per_atom": 35, "magnetic_order": "antiferromagnetic"}, "notes_on_the_results": {"notes": ["In the calculated order, spins are opposed in all of the Np2–Np2 pairs at 4.34 Å and in none of the Np1–Np2 pairs at 4.37 Å. An element's sites are numbered as they come in the structure. The real crystal's pattern can be another.", "It isn't an altermagnet, since a translation takes one spin's atoms to the other's, which makes the two spins' bands the same at every k-point. None of the orders that were searched is one.", "The remaining notes are on the crystal's structure and ground state.", "The crystal's relaxation began in space group Im-3m with 20 atoms in the primitive cell, and didn't keep that symmetry.", "The ground state's band edges weren't searched for again with spin–orbit coupling, so its gap with that may be too wide."]}}